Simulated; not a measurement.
{"formula": "CaB5O7F3", "space_group": "Cmc2_1", "property": "dielectric response", "method": {"name": "r²SCAN perturbation theory, at 0 K", "program": "dft", "known_error": "In our tests against measurements, in r²SCAN, electronic permittivities of main-group and closed-shell compounds were typically 4% too high (65 crystals), and static ones under 20 were 4% off (85, mostly measured at room temperature)."}, "notes": ["The indices and the reflectance, at normal incidence, hold well below the gap and above the vibrations, and the polarisability is by Clausius and Mossotti's relation. A single permittivity is a mean over directions, and the single index and the reflectance follow from the mean electronic permittivity. The principal indices are listed lowest first, and the birefringence is their spread.", "Tensors have x along a and y in the plane of a and b, and a Born tensor is that of the atom at its site's listed position, with a row for each direction of the field. An element's sites are numbered in the structure's order.", "The listed frequencies are harmonic, at Γ and transverse, with each degenerate set given once. Stability away from Γ wasn't calculated.", "The static permittivity is for a cell that keeps its shape, so it leaves out any part from a piezoelectric strain.", "The remaining notes are on the crystal's structure and ground state.", "The gap in r²SCAN is typically 20 to 30% too narrow, by our tests."], "caution": "Some of these results are doubtful; see the notes after them.", "structure": {"cell": {"a": 9.895, "b": 8.38, "c": 7.947}, "sites": [["Ca", "4a", 0, 0.2393, 0], ["B", "4a", 0, 0.1726, 0.3772], ["B", "8b", 0.1338, 0.3618, 0.5769], ["B", "8b", 0.2362, 0.2328, 0.3245], ["O", "4a", 0, 0.3119, 0.4978], ["O", "8b", 0.1158, 0.1748, 0.2691], ["O", "8b", 0.1441, 0.2936, 0.7436], ["O", "8b", 0.2449, 0.3172, 0.4703], ["F", "4a", 0, 0.0317, 0.4782], ["F", "8b", 0.1304, 0.4685, 0.0884]], "relaxed_in": "r²SCAN", "starting_structure": "a calculated one from the Open Quantum Materials Database"}, "values": {"static_permittivity": 5.39, "electronic_permittivity": 2.36, "ionic_permittivity": 3.03, "refractive_index": 1.54, "principal_refractive_indices": [1.48, 1.552, 1.572], "birefringence": 0.093, "reflectance_below_the_gap": 0.045, "electronic_polarisability_Å3_per_formula_unit": 12.2, "static_permittivity_tensor": [[6.06, 0, 0], [0, 4.57, 0], [0, 0, 5.55]], "electronic_permittivity_tensor": [[2.47, 0, 0], [0, 2.19, 0], [0, 0, 2.41]], "born_charges_e": [{"site": "Ca", "mean": 2.51, "tensor": [[2.65, 0, 0], [0, 2.39, 0.11], [0, -0.03, 2.49]]}, {"site": "B1", "mean": 2.4, "tensor": [[2.62, 0, 0], [0, 2.31, -0.23], [0, 0.14, 2.27]]}, {"site": "B2", "mean": 2.51, "tensor": [[2.47, -0.13, 0.34], [-0.09, 2.32, 0.08], [-0.06, -0.07, 2.76]]}, {"site": "B3", "mean": 2.09, "tensor": [[2.74, 0.13, -0.23], [0.01, 1.29, 0.59], [-0.37, 0.77, 2.25]]}, {"site": "O1", "mean": -1.64, "tensor": [[-2.18, 0, 0], [0, -1.28, -0.49], [0, -0.52, -1.46]]}, {"site": "O2", "mean": -1.53, "tensor": [[-2.35, -0.21, 0.07], [-0.26, -0.85, -0.03], [0.08, -0.13, -1.38]]}, {"site": "O3", "mean": -1.6, "tensor": [[-1.77, 0.19, -0.53], [0.2, -0.9, 0.36], [-0.5, 0.49, -2.14]]}, {"site": "O4", "mean": -1.55, "tensor": [[-1.6, 0.17, 0.29], [0.21, -1.04, -0.53], [0.4, -0.59, -2.0]]}, {"site": "F1", "mean": -1.05, "tensor": [[-0.68, 0, 0], [0, -1.67, 0.5], [0, 0.4, -0.81]]}, {"site": "F2", "mean": -1.03, "tensor": [[-0.69, -0.13, -0.07], [-0.09, -1.69, 0], [-0.02, 0.01, -0.73]]}], "infrared_active_frequencies_cm-1": [106, 107, 118, 127, 133, 143, 158, 183, 189, 190, 191, 214, 223, 234, 241, 281, 294, 308, 317, 325, 329, 341, 344, 391, 403, 415, 440, 473, 493, 501, 519, 536, 565, 569, 589, 596, 601, 616, 644, 667, 673, 683, 699, 703, 738, 806, 811, 820, 838, 850, 859, 884, 955, 966, 988, 1004, 1016, 1025, 1064, 1075, 1095, 1097, 1194, 1228, 1236, 1362, 1389, 1425, 1447, 1457, 1467], "permittivity_that_each_adds": [0.01, 0.09, 0.02, 0.0, 0.02, 0.01, 0.0, 0.0, 0.06, 0.59, 0.58, 0.28, 0.0, 0.08, 0.0, 0.0, 0.01, 0.0, 0.0, 0.02, 0.0, 0.0, 0.0, 0.0, 0.0, 0.02, 0.0, 0.0, 0.0, 0.0, 0.01, 0.0, 0.03, 0.0, 0.01, 0.01, 0.0, 0.0, 0.0, 0.01, 0.05, 0.07, 0.01, 0.01, 0.03, 0.09, 0.04, 0.0, 0.0, 0.03, 0.01, 0.06, 0.0, 0.03, 0.04, 0.03, 0.07, 0.22, 0.04, 0.02, 0.0, 0.03, 0.0, 0.07, 0.0, 0.06, 0.07, 0.01, 0.0, 0.01, 0.01], "other_optical_frequencies_cm-1": [15, 128, 150, 194, 210, 241, 287, 325, 425, 455, 527, 557, 671, 733, 803, 823, 952, 1016, 1071, 1223, 1353, 1397], "highest_polar_longitudinal_frequency_cm-1": 1500}, "ground_state": {"method": "r²SCAN", "program": "dft", "energy_above_hull_meV_per_atom": 0, "magnetic_order": "none"}, "notes_on_the_results": {"notes": ["Of the 3.03 that the ions add to the mean permittivity, 0.59 comes from the vibration at 190 cm⁻¹ (kinetic energy 78% Ca and 14% O), 0.58 from that at 191 cm⁻¹ (81% Ca) and 0.28 from that at 214 cm⁻¹ (71% Ca and 17% O). The polar vibrations' mean frequency, weighted by what each adds and taken over inverse squares, is 251 cm⁻¹. That leaves out those under 118 cm⁻¹, which together add only 0.10.", "The lowest optical vibration's kinetic energy is 53% F and 38% O, and the highest one's 68% B and 31% O.", "The lowest frequency is too near zero to tell whether the crystal would distort, since for such a vibration a real one under 20 cm⁻¹ can't be told from an imaginary one."]}, "run_times": {"this_property": ["r²SCAN DFPT Γ-point phonons, permittivity and Born charges with their ground state (32 atoms, 32 k-points, further k-points of its own for the field's response): 63 s on 16 vCPUs (AMD EPYC)."]}}